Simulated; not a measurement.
{"formula": "HgCd3Te4", "space_group": "I-42m", "property": "doping limits", "method": {"name": "r²SCAN+rVV10 supercells of the charged native defects, at one k-point, corrected for their size, and set against HSE06's band edges", "program": "VASP 6.6.1, with our DFT code for the band edges and the permittivity, and pydefect 0.10.1 for the correction", "known_error": "Where two crystals' limits differed by 0.75 eV or more, the one with the lower value had reached the higher measured carrier density in 26 of 26 p-type pairs, mostly against three oxides, and 36 of 47 n-type ones, and in wide gaps the limits can be too hopeful by 0.7 eV or more."}, "notes": ["The limits are from vacancies of Hg, Cd and Te; interstitial Hg, Cd and Te; the antisites Te on Hg, Te on Cd, Hg on Te and Cd on Te. Net charges are in brackets, with any spin. With its electrons paired, each is taken at its usual charges, or, if it has none, at growing charges of both signs, up to one that is too great for it, and beyond 4 only as far as its ions' full charges lead. Unpaired electrons are tried where one of those states has a level for them. A listed state needn't be the defect's stable one anywhere in the gap, and at a high charge may include carriers that the host traps beside it. The supercell has 48 atoms, and its images lie 12.2 Å apart. There, at one mean-value k-point, away from Γ, VASP relaxed 54 defect structures with PBEsol, and then, with r²SCAN+rVV10, each defect's best at each charge that it held. A relaxation stops, often at its first step in the second functional, once it is predicted to gain under 4 meV more in the first or 8 meV in the second, and that gain is counted. One that runs out of steps may have up to 50 meV left. The size correction (after Kumagai and Oba) uses a static permittivity of 12.9.", "A limit is the Fermi level at which the first of these native defects costs nothing, and says nothing of whether a dopant dissolves or is shallow.", "The remaining notes are on the crystal's structure and ground state.", "Without spin–orbit coupling, a narrow gap in r²SCAN+rVV10 of a compound of Sb, Te, Hg or Tl can be too wide as well as too narrow.", "With spin–orbit coupling a gap in r²SCAN+rVV10 is usually too narrow, so it needn't be nearer the real one than the gap without."], "caution": "Some of these results are doubtful; see the notes after them.", "values": {"host_band_gap_eV": 1.15, "p_type_limit_above_valence_band_eV": -0.22, "n_type_limit_below_conduction_band_eV": -0.13, "growth_for_these_limits": "the best for each doping"}, "structure": {"cell": {"a": 6.518, "c": 13.042}, "sites": [["Hg", "2a", 0, 0, 0], ["Cd", "2b", 0, 0, 0.5], ["Cd", "4d", 0, 0.5, 0.25], ["Te", "8i", 0.2494, 0.2494, 0.3747]], "relaxed_in": "r²SCAN+rVV10", "starting_structure": "a calculated one from the Alexandria database"}, "ground_state": {"method": "r²SCAN+rVV10", "program": "our DFT code", "energy_above_hull_meV_per_atom": 3, "magnetic_order": "none"}, "notes_on_the_results": {"notes": ["Aligned by the mean electrostatic potential, HSE06's valence-band top lies 0.21 eV below r²SCAN+rVV10's, and its conduction-band bottom 0.20 eV above r²SCAN+rVV10's, whose gap is 0.73 eV with the supercell's settings. These values leave out spin–orbit coupling, which narrows the ground state's gap by 0.25 eV. The chemical potentials are bounded by the crystal's competing phases, calculated in our DFT code with r²SCAN+rVV10 at 0 K. Any lower form of its own formula is ignored. These energies put the crystal 3 meV per atom above its competing phases of other formulas, which is within the functional's error, so it is taken as level with them, which narrows the chemical potentials' range or fixes them.", "p-type limit: −0.22 eV, counted from the valence-band top into the gap, and so inside the band. Only with the Fermi level there would interstitial Cd (2+) cost nothing. By HSE06's edges that is too near the edge to tell whether p-type doping is hindered. This is with chemical potentials, counted from the elements at 0 K, of −0.32 eV for Hg, −1.03 eV for Cd and 0.00 eV for Te, in equilibrium with elemental Te, solid CdTe from the Materials Project and solid HgTe from the Materials Project.", "In that growth, with the Fermi level at the valence-band top, the formation energies, in the order in which the donors would pin it, are 0.43 eV for interstitial Cd (2+), 0.53 eV for interstitial Hg (2+), 0.81 eV for Te on Cd (2+), 0.97 eV for Te on Hg (2+), 1.12 eV for Hg on Te (2+), 1.14 eV for the Te vacancy (2+), 2.66 eV for Cd on Te (4+), 2.75 eV for Cd on Te (3+, spin 1/2), 0.99 eV for Te on Cd (+, spin 1/2), 1.06 eV for Te on Hg (+, spin 1/2), 2.37 eV for Cd on Te (2+), 1.19 eV for interstitial Hg (+, spin 1/2), 1.69 eV for interstitial Cd (+, spin 1/2), 2.12 eV for Hg on Te (+, spin 1/2), 2.73 eV for the Te vacancy (+, spin 1/2) and 3.20 eV for Cd on Te (+, spin 1/2). Where a defect costs more at a greater charge, by these energies it never takes that charge with the Fermi level in the gap. Interstitial Cd (2+) has 4 Te at 2.89 Å, 5 Cd at 3.34 to 3.38 Å and 1 Hg at 3.45 Å.", "n-type limit: −0.13 eV, counted from the conduction-band bottom into the gap, and so inside the band. Only with the Fermi level there would the Cd vacancy (2−) cost nothing. By HSE06's edges that is too near the edge to tell whether n-type doping is hindered. This is with chemical potentials, counted from the elements at 0 K, of 0.00 eV for Hg, −0.71 eV for Cd and −0.32 eV for Te, in equilibrium with elemental Hg, solid CdTe from the Materials Project and solid HgTe from the Materials Project.", "In that growth, with the Fermi level at the conduction-band bottom, the formation energies, in the order in which the acceptors would pin it, are 0.25 eV for the Cd vacancy (2−), 0.36 eV for the Hg vacancy (2−), 1.86 eV for the Te vacancy (2−), 4.77 eV for Hg on Te (4−), 3.66 eV for Hg on Te (3−, spin 1/2), 1.25 eV for the Cd vacancy (−, spin 1/2), 2.56 eV for Hg on Te (2−), 1.36 eV for the Hg vacancy (−, spin 1/2), 5.59 eV for Cd on Te (4−), 4.55 eV for Cd on Te (3−, spin 1/2), 3.22 eV for interstitial Te (2−), 3.53 eV for Cd on Te (2−), 2.09 eV for the Te vacancy (−, spin 1/2), 2.24 eV for Hg on Te (−, spin 1/2), 2.83 eV for interstitial Te (−, spin 1/2) and 3.08 eV for Cd on Te (−, spin 1/2). Where a defect costs more at a greater charge, by these energies it never takes that charge with the Fermi level in the gap. Around the Cd vacancy (2−), its 4 nearest Te (at first 2.82 Å away) move about 0.3 Å inwards.", "Te on Hg (4+), Te on Hg (3+), Te on Cd (4+), Te on Cd (3+), Hg on Te (4+) and Hg on Te (3+) are left out, since each doesn't hold that charge here, and takes electrons from the valence band or from distant atoms. Whether a defect holds a charge was tested only in PBEsol or r²SCAN, so a state that is left out might be held with the Fermi level between r²SCAN's band edge and HSE06's. The p-type limit lies beyond r²SCAN's own band edge, so such a state could pin the Fermi level sooner. A hole or an electron in a wide orbital that is made of a band's own states is taken to move with that band's edge from r²SCAN to HSE06. The formation energies above include that change, which is 0.21 eV for the Hg vacancy (−, spin 1/2) and 0.21 eV for the Cd vacancy (−, spin 1/2).", "Another form of this crystal is 1 meV per atom lower, so this one may be unstable to a distortion that this supercell can't hold."]}, "run_times": {"this_property": ["Our DFT code, r²SCAN single point, 2 runs (8 atoms): 5 s (32 k-points) and 15 s (147 k-points) on 4 vCPUs (Intel Xeon 6975P-C).", "Our DFT code, r²SCAN single point with band energies, 3 runs (8 atoms, 75 k-points): from 7 s (bands at 4 k-points) to 22 s (bands at 61 k-points) on 4 vCPUs (AMD EPYC), summing to 49 s.", "Our DFT code, HSE06 single point (8 atoms, 75 k-points): 80 s on 16 vCPUs (Intel Xeon).", "Our DFT code, r²SCAN DFPT Γ-point phonons, permittivity and Born charges with their ground state (8 atoms, 147 k-points, further k-points of its own for the field's response): 69 s on 16 vCPUs (AMD EPYC).", "pydefect, finite-size charge corrections, 86 runs: 1 to 3 s each on 4 vCPUs, summing to 2.9 min.", "Its runs, timed or not, include those on the perfect crystal, and any on an element, but not those behind its hull of competing phases."]}}